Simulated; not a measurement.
{"formula": "Pd3CuZn4", "space_group": "P4/mmm", "property": "relaxed structure and formation energy", "method": {"name": "r²SCAN", "program": "dft", "known_error": "On alloys and other crystals with few anions or none in our tests, it missed measured formation enthalpies by 0.05 eV per atom and volumes by 1.5% on average. Its competing phases and elements may have used one too. Put on one zero, their energies agreed within 0.13 meV per atom in nine of ten, but about one magnetic run in fifty ended in another state."}, "notes": ["A learned potential took the relaxation's first steps, and DFT finished it. No distortion of lower symmetry was looked for, except any that an order of spins or orbitals brings, so the crystal may be unstable against one.", "The hull is built from a list of measured and predicted phases of these elements, in the same method. Most of those were relaxed by a learned potential and then loosely by DFT, which in a few left the potential's cell as it was.", "In our tests the cohesive energies of 22 transition metals missed by 0.4 eV per atom on average, and a compound carries its elements' errors in proportion.", "The states at the Fermi level are averaged over about 0.1 eV.", "A label such as Pd1 counts that element's sites, in the structure's order.", "The formation energy is relative to fcc Pd (ferromagnetic in r²SCAN, unlike the real metal; the moments lower it by about 10 meV per atom), fcc Cu and hcp Zn.", "Our list of phases has no other structure of this formula, so none was compared."], "structure": {"cell": {"a": 2.931, "c": 12.631}, "sites": [["Pd", "1a", 0, 0, 0], ["Pd", "2g", 0, 0, 0.2563], ["Cu", "1b", 0, 0, 0.5], ["Zn", "2h", 0.5, 0.5, 0.1289], ["Zn", "2h", 0.5, 0.5, 0.3851]], "relaxed_in": "r²SCAN", "before_relaxation": {"source": "a calculated one from the Alexandria database", "space_group": "P4/mmm", "cell": {"a": 3.037, "c": 12.288}, "sites": [["Pd", "1a", 0, 0, 0], ["Pd", "2g", 0, 0, 0.255], ["Cu", "1b", 0, 0, 0.5], ["Zn", "2h", 0.5, 0.5, 0.1279], ["Zn", "2h", 0.5, 0.5, 0.383]]}}, "values": {"formation_energy_eV_per_atom": -0.462, "energy_above_hull_meV_per_atom": 12, "cohesive_energy_eV_per_atom": 3.22, "band_gap_eV": 0.0, "states_at_fermi_level_per_eV_per_atom": 0.26, "unenhanced_sommerfeld_coefficient_mJ_per_K2_per_mol_of_atoms": 0.62, "density_g_per_cm3": 9.86, "volume_Å3_per_atom": 13.56, "magnetic_order": "none", "dimensions_of_bonding": 3, "is_polar": false, "nearest_neighbours_Å": {"Cu–Zn": 2.53, "Pd–Zn": 2.62}, "neighbours": {"Pd1": "8 Zn at 2.64 Å and 4 Pd at 2.93 Å", "Pd2": "8 Zn (4 at 2.62 and 4 at 2.63 Å) and 4 Pd at 2.93 Å", "Cu": "8 Zn at 2.53 Å and 4 Cu at 2.93 Å", "Zn1": "8 Pd (4 at 2.62 and 4 at 2.64 Å) and 4 Zn at 2.93 Å", "Zn2": "4 Cu at 2.53 Å, 4 Pd at 2.63 Å and 5 Zn (1 at 2.90 and 4 at 2.93 Å)"}, "shortest_distances_of_other_pairs_Å": {"Pd–Cu": 3.08}, "lowest_mixture_of_other_formulas": [{"formula": "PdZn", "space_group": "P4/mmm", "share_of_atoms": 0.75, "formation_energy_eV_per_atom": -0.596, "structure_is_from": "the Materials Project"}, {"formula": "Cu5Zn8", "space_group": "I-43m", "share_of_atoms": 0.171, "formation_energy_eV_per_atom": -0.126, "structure_is_from": "the Materials Project"}, {"formula": "Cu3Zn", "space_group": "Pm-3m", "share_of_atoms": 0.079, "formation_energy_eV_per_atom": -0.076, "structure_is_by_analogy": true}], "energy_above_that_mixture_meV_per_atom": 12}, "notes_on_the_results": {"notes": ["No lower state came from starting with parallel spins."]}, "run_times": {"relaxation_and_ground_state": ["The learned potential PET-MAD, first guess at the structure, which DFT may not use (8 atoms): 11 s on 4 vCPUs (AMD EPYC).", "r²SCAN single point, 5 runs (8 atoms): from 9 s (288 k-points, light settings) to 21 s (864 k-points) on 4 vCPUs (AMD EPYC), summing to 67 s.", "r²SCAN relaxation (8 atoms, 324 k-points, 8 steps): 22 s on 4 vCPUs (AMD EPYC).", "r²SCAN single point with band energies (8 atoms, 392 k-points, bands at 207 k-points): 25 s on 4 vCPUs (AMD EPYC).", "Together these used 8.3 vCPU-minutes."]}}